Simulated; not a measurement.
{"formula": "SrY2H8", "space_group": "Immm", "property": "relaxed structure and formation energy", "method": {"name": "r²SCAN", "program": "dft", "known_error": "On compounds other than oxides and halides in our tests, it missed measured formation enthalpies by 0.06 eV per atom and volumes by 1.6% on average. Its competing phases and elements may have used any of our builds. Put on one zero, their energies agreed within 0.13 meV per atom in nine of ten, but about one magnetic run in fifty ended in another state."}, "notes": ["The hull is built from a list of measured and predicted phases of these elements, in the same method. Most of those were relaxed by a learned potential and then loosely by DFT, which in a few left the potential's cell as it was.", "In our tests the cohesive energies of 22 transition metals missed by 0.4 eV per atom on average, and a compound carries its elements' errors in proportion.", "The formation energy leaves out zero-point energy, which matters with so much hydrogen.", "A label such as H1 counts that element's sites, in the structure's order.", "The formation energy is relative to fcc Sr (ferromagnetic in r²SCAN, unlike the real metal; the moments lower that metal by about 8 meV per Sr atom), hcp Y (ferromagnetic in r²SCAN, unlike the real metal; the moments lower that metal by about 40 meV per Y atom) and H₂ molecules.", "Our list of phases has no other structure of this formula, so none was compared.", "The gap in r²SCAN is typically 20 to 30% too narrow, by our tests."], "structure": {"cell": {"a": 3.69, "b": 5.481, "c": 11.204}, "sites": [["Sr", "2a", 0, 0, 0], ["Y", "4i", 0, 0, 0.3204], ["H", "4h", 0, 0.1999, 0.5], ["H", "4j", 0.5, 0, 0.1735], ["H", "8l", 0, 0.2813, 0.1633]], "relaxed_in": "r²SCAN", "before_relaxation": {"source": "a guess, made by putting other elements into a known structure and scaling its cell", "space_group": "Immm", "cell": {"a": 3.752, "b": 5.27, "c": 11.245}, "sites": [["Sr", "2a", 0, 0, 0], ["Y", "4i", 0, 0, 0.3231], ["H", "4h", 0, 0.2193, 0.5], ["H", "4j", 0.5, 0, 0.1773], ["H", "8l", 0, 0.2735, 0.1565]]}}, "values": {"formation_energy_eV_per_atom": -0.665, "energy_above_hull_meV_per_atom": 35, "cohesive_energy_eV_per_atom": 3.28, "band_gap_eV": 1.36, "gap_is_direct": false, "least_direct_gap_eV": 1.95, "density_g_per_cm3": 4.01, "volume_Å3_per_atom": 10.3, "magnetic_order": "none", "dimensions_of_bonding": 3, "is_polar": false, "nearest_neighbours_Å": {"H–H": 2.19, "Y–H": 2.21, "Sr–H": 2.39}, "neighbours": {"Sr": "12 H (4 at 2.39, 4 at 2.47 and 4 at 2.68 Å) [SrH₁₂ cuboctahedron]", "Y": "12 H at 2.21 to 2.74 Å [distorted YH₁₂ anticuboctahedron]", "H1": "1 H at 2.19 Å, 2 Y at 2.29 Å and 2 Sr at 2.47 Å", "H2": "2 H at 2.19 Å (66° apart), 4 Y (2 at 2.47 and 2 at 2.74 Å) and 2 Sr at 2.68 Å", "H3": "1 H at 2.19 Å, 3 Y (2 at 2.21 and 1 at 2.34 Å) and 1 Sr at 2.39 Å"}, "shortest_distances_of_other_pairs_Å": {"Sr–Y": 3.59, "Y–Y": 3.66, "Sr–Sr": 3.69}, "lowest_mixture_of_other_formulas": [{"formula": "YH3", "space_group": "P6_3cm", "share_of_atoms": 0.727, "formation_energy_eV_per_atom": -0.714, "structure_is_from": "the Materials Project"}, {"formula": "SrH2", "space_group": "Pnma", "share_of_atoms": 0.273, "formation_energy_eV_per_atom": -0.661, "structure_is_from": "the Materials Project"}], "energy_above_that_mixture_meV_per_atom": 35}, "notes_on_the_results": {"notes": ["DFT reaches this structure both by itself and after a learned potential has taken the relaxation's first steps. No distortion of lower symmetry was looked for, except any that an order of spins or orbitals brings, so the crystal may be unstable against one.", "Through its 12 H, Sr shares faces with 2 Sr and 10 Y, and corners with 4 Y. Through its 12 H, Y shares faces with 5 Sr and 6 Y, an edge with 1 Y, and corners with 2 Sr and 2 Y.", "No moments survive from a start with parallel spins.", "The band gap is indirect, from a point near k = (0, 0.28, 1) to a point near k = (0.42, 0.03, 1). The least direct gap lies at a point near k = (0, 0.3, 1). Here k is in the reciprocal axes of the conventional cell."]}, "run_times": {"relaxation_and_ground_state": ["The learned potential PET-MAD, first guess at the structure, which DFT may not use (11 atoms): 7 s on 4 vCPUs (AMD EPYC).", "r²SCAN single point, 3 runs (11 atoms): from 7 s (320 k-points) to 17 s (80 k-points, spin-polarised) on 4 vCPUs, summing to 40 s.", "r²SCAN relaxation, 2 runs (11 atoms): 12 s (48 k-points, 5 steps) and 19 s (80 k-points, 7 steps) on 4 vCPUs (Intel Xeon).", "r²SCAN single point with band energies, 4 runs (11 atoms, 72 k-points): from 6 s (bands at 11 k-points) to 9 s (bands at 110 k-points) on 4 vCPUs (Intel Xeon), summing to 29 s.", "Together these used 7.1 vCPU-minutes."]}}